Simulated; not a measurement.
{"formula": "SmSF", "space_group": "P4/nmm", "property": "band gap under pressure", "method": {"name": "r²SCAN, from cells of slightly less and more volume with the shape and atoms relaxed, at 0 K", "program": "our DFT code", "known_error": "In our tests of r²SCAN on nine mostly stiff crystals without moments, the gap's dE/d ln V was on average 1.0 eV from the measured one and its dE/dP 7 meV per GPa, though a soft crystal's error per GPa can be many times that; none of those tests used our PAW files with 4f in the core."}, "notes": ["With 4f held in the core, the band edges are those of the other electrons, and the real crystal may have a 4f level between them.", "The remaining notes are on the crystal's structure and ground state.", "Sm is calculated as trivalent, with its 4f electrons held in the core, so their moment and levels are left out. Its PAW file is pslibrary's, regenerated with an added f projector that was set by agreement with VASP.", "Sm's empty 4f level may really lie below the conduction band, and narrow the gap.", "The gap in r²SCAN is typically 20 to 30% too narrow, by our tests."], "values": {"gap_slope_with_pressure_meV_per_GPa": -22.3, "gap_slope_with_log_volume_eV": 2.49, "least_direct_gap_slope_with_log_volume_eV": 2.49, "hydrostatic_bulk_modulus_GPa": 112}, "structure": {"origin_choice": 2, "cell": {"a": 3.875, "c": 6.878}, "sites": [["Sm", "2c", 0.25, 0.25, 0.2274], ["S", "2c", 0.25, 0.25, 0.6473], ["F", "2a", 0.75, 0.25, 0]], "relaxed_in": "r²SCAN", "starting_structure": "a measured one from the Crystallography Open Database"}, "ground_state": {"method": "r²SCAN", "program": "our DFT code", "energy_above_hull_meV_per_atom": 0, "band_gap_eV": 1.65, "magnetic_order_without_4f_moments": "none"}, "notes_on_the_results": {"notes": ["With 2% less and more volume (steps of 0.02 in ln V), and the shape and atoms relaxed, the pressure changes by +2.34 and −2.14 GPa, which is a bulk modulus of 112 GPa. Each 1% of volume changes a by 0.32% and c by 0.36%.", "The r²SCAN gap changes by −52 meV when squeezed and by +48 meV when stretched, so dE/d ln V is 2.49 eV and dE/dP is −22.3 meV per GPa.", "The gap stays direct, so the least direct gap has nearly the same slope."]}, "run_times": {"this_property": ["Our DFT code, r²SCAN relaxation in a fixed cell, 5 runs (6 atoms, 384 k-points): from 8 s (1 step) to 18 s (4 steps) on 4 vCPUs (AMD EPYC), summing to 61 s.", "Our DFT code, r²SCAN single point with band energies, 3 runs (6 atoms, bands at 43 k-points): from 7 s (100 k-points) to 8 s (96 k-points) on 4 vCPUs (AMD EPYC), summing to 22 s.", "Together these used 5.5 vCPU-minutes."]}}